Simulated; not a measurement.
{"formula": "CaPd2Al", "space_group": "P6_3/mmc", "property": "plasma frequency and Fermi velocity", "method": {"name": "r²SCAN", "program": "The DFT code and BoltzTraP2 26.3.1", "known_error": "In our tests on 28 metals, its plasma frequencies missed the measured ones by 13% in the median and were mostly too high, most of all in the magnets Fe and FeSn, at 1.7 and 2.6 times the measured."}, "notes": ["BoltzTraP2 interpolated the bands from 728 irreducible k-points. The sums over the Fermi surface are at 300 K, without spin–orbit coupling. The plasma frequency is Drude's, unscreened. All electrons are taken to have one mean free path λ, which isn't calculated. Correlations that make electrons heavier are left out."], "values": {"plasma_frequency_eV": 6.2, "rms_fermi_velocity_1e5_m_per_s": 8.64, "resistivity_times_mean_free_path_1e-16_ohm_m2": 11.4, "lowest_plasma_frequency_eV": 5.25, "highest_plasma_frequency_eV": 6.63, "resistivity_times_mean_free_path_along_best_axis_1e-16_ohm_m2": 10.2, "resistivity_times_mean_free_path_along_worst_axis_1e-16_ohm_m2": 14.9}, "structure": {"cell": {"a": 4.32, "c": 9.635}, "sites": [["Ca", "2c", "1/3", "2/3", 0.25], ["Pd", "4f", "1/3", "2/3", 0.5657], ["Al", "2a", 0, 0, 0]], "relaxed_in": "r²SCAN", "starting_structure": "a calculated one from the Alexandria database"}, "ground_state": {"method": "r²SCAN", "program": "dft", "energy_above_hull_meV_per_atom": 50, "magnetic_order": "none"}, "notes_on_the_results": {"notes": ["The plasma frequency is 6.63 eV in the ab plane and 5.25 along c, with a root mean square of 6.20. On their own k-mesh, these sums have 0.38 states per eV and atom at the Fermi level.", "The resistivity times λ is 10.2 × 10⁻¹⁶ Ω m² in the ab plane and 14.9 along c, with a harmonic mean of 11.4."]}, "run_times": {"this_property": ["r²SCAN single point with band energies, 2 runs (8 atoms, 324 k-points): 13 s (bands at 48 k-points) and 17 s (bands at 108 k-points) on 4 vCPUs (AMD EPYC).", "r²SCAN single point with band energies, 5 runs (8 atoms, 324 k-points): from 7 s (bands at 288 k-points) to 13 s (bands at 728 k-points) on 16 vCPUs (AMD EPYC), summing to 50 s.", "BoltzTraP2, band interpolation and Boltzmann transport, 4 runs (8 atoms, 5 bands): from 12 s (108 irreducible k-points) to 18 s (728 irreducible k-points) on 4 vCPUs (Intel Xeon), summing to 57 s.", "Together these used 19 vCPU-minutes."]}}